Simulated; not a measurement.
{"formula": "ScCuZn2", "space_group": "F-43m", "property": "Bader charges", "method": {"name": "r²SCAN, with Bader's analysis of the density", "program": "our DFT code", "known_error": "In our tests on over 100 crystals, our DFT code's and VASP's mean charges of an element differed by 0.01 e in the median, and by about 0.3 e at most, in perchlorates, where our DFT code's match a calculation with all the electrons."}, "notes": ["Sites are numbered by element in the order of the structure's list, and are given only where an element's atoms differ by 0.05 e or more.", "A Bader charge is not an oxidation state: in a salt it's usually smaller, and in an alloy it also counts how the atoms share the space.", "Our own script averages the atoms' charges, and gives any maximum of the density on a bond between two like atoms of a non-metal or metalloid to those atoms.", "Electrons between the atoms, as in an electride, count as an atom's unless the density has a maximum there."], "values": {"mean_charges_e": {"Sc": 1.47, "Cu": -0.72, "Zn": -0.38}, "charges_of_unlike_sites_e": {"Zn1": -0.24, "Zn2": -0.51}, "mean_basin_volumes_Å3": {"Sc": 10.8, "Cu": 16.7, "Zn": 16.1}}, "structure": {"cell": {"a": 6.205}, "sites": [["Sc", "4a", 0, 0, 0], ["Cu", "4c", 0.25, 0.25, 0.25], ["Zn", "4b", 0.5, 0.5, 0.5], ["Zn", "4d", 0.75, 0.75, 0.75]], "relaxed_in": "r²SCAN", "starting_structure": "a calculated one from the Alexandria database"}, "ground_state": {"method": "r²SCAN", "program": "our DFT code", "energy_above_hull_meV_per_atom": 31, "magnetic_order": "none"}, "notes_on_the_results": {"notes": ["The remaining notes are on the crystal's structure and ground state.", "Another structure of this formula, one from Alexandria in space group Cmcm, lies 15 meV per atom below the crystal."]}, "run_times": {"this_property": ["Our DFT code, r²SCAN single point with Bader charges (4 atoms, 15×15×15 k-mesh): 14 s on 4 vCPUs (AMD EPYC)."]}}